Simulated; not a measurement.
{"formula": "VMo2O6", "space_group": "P4_2/mnm", "property": "plasma frequency and Fermi velocity", "method": {"name": "r²SCAN+U (U = 1 eV on V and 2.7 eV on Mo)", "program": "The DFT code and BoltzTraP2 26.3.1", "known_error": "In our tests on 28 metals, its plasma frequencies missed the measured ones by 13% in the median and were mostly too high, most of all in the magnets Fe and FeSn, at 1.7 and 2.6 times the measured."}, "notes": ["BoltzTraP2 interpolated the bands from 4410 irreducible k-points. The sums over the Fermi surface are at 300 K, without spin–orbit coupling. The plasma frequency is Drude's, unscreened. All electrons are taken to have one mean free path λ, which isn't calculated. Correlations that make electrons heavier are left out.", "These figures depend on the U, and this method can leave a real Mott insulator metallic.", "These are the figures of the magnetic order that is given, and can change much with that order.", "The remaining notes are on the crystal's structure and ground state.", "r²SCAN+U can choose the wrong magnetic order, or give one to a crystal that really has none.", "A U can give moments to a compound with one d electron that really has none, as it does the metal SrVO₃, and VO₂, whose ions really pair."], "caution": "Some of these results are doubtful; see the notes after them.", "structure": {"cell": {"a": 4.587, "c": 9.382}, "sites": [["V", "2a", 0, 0, 0], ["Mo", "4e", 0, 0, 0.333], ["O", "4f", 0.2933, 0.2933, 0], ["O", "8j", 0.3047, 0.3047, 0.3365]], "relaxed_in": "r²SCAN+U (U = 1 eV on V and 2.7 eV on Mo)", "starting_structure": "a calculated one from the Alexandria database"}, "values": {"plasma_frequency_eV": 1.48, "rms_fermi_velocity_1e5_m_per_s": 2.18, "resistivity_times_mean_free_path_1e-16_ohm_m2": 53.0, "lowest_plasma_frequency_eV": 0.92, "highest_plasma_frequency_eV": 1.69, "resistivity_times_mean_free_path_along_best_axis_1e-16_ohm_m2": 41.1, "resistivity_times_mean_free_path_along_worst_axis_1e-16_ohm_m2": 125, "spin_polarisation_of_current_percent": 100}, "ground_state": {"method": "r²SCAN+U", "program": "dft", "energy_above_hull_meV_per_atom": 11, "magnetic_order": "ferromagnetic"}, "notes_on_the_results": {"notes": ["The plasma frequency is 1.69 eV in the ab plane and 0.92 along c, with a root mean square of 1.48.", "The resistivity times λ is 41.1 × 10⁻¹⁶ Ω m² in the ab plane and 125 along c, with a harmonic mean of 53.0.", "The mean plasma frequency is 1.48 eV for the majority spin and 0.00 eV for the minority spin, which add in squares. In these sums the two spins have 0.19 and 0.00 states per eV and atom. With one relaxation time, the current's spin polarisation is 100%, in favour of the majority spin.", "In this method it has few carriers, whose number rests on a slight overlap of the bands, so these figures are only rough.", "The remaining notes are on the crystal's structure and ground state.", "The gap depends on the magnetic order: on the k-points of the final runs in r²SCAN+U, an order with opposed spins at +17.0 meV per V or Mo atom has a gap of about 0.4 eV, where the given order has none.", "The crystal comes out as a metal with its U, which suits insulators: a U favours moments, and an order of charges or orbitals that would open a gap can be missed.", "A U works against bonds between atoms of Mo or W, and favours moments in their place: in our tests with r²SCAN, it removed the pairs of MoO₂'s measured structure, and took the real La₂Mo₂O₇ from 9 to 67 meV per atom above the hull. Here such atoms have moments and lie near enough to bond, so those moments, the structure and any gap may be false, and the crystal may seem more stable than it is."]}, "run_times": {"this_property": ["r²SCAN+U single point with band energies, 21 runs (18 atoms, 432 k-points, spin-polarised): from 17 s (bands at 50 k-points) to 78 s (bands at 560 k-points) on 16 vCPUs, summing to 14 min.", "BoltzTraP2, band interpolation and Boltzmann transport, 5 runs (18 atoms, 6 bands): from 2 s (50 irreducible k-points) to 18 s (1,680 irreducible k-points) on 4 vCPUs (Intel Xeon), summing to 30 s.", "BoltzTraP2, band interpolation and Boltzmann transport (18 atoms, 6 bands, 4,410 irreducible k-points): 1.9 min on 32 vCPUs (AMD EPYC).", "Together these used 4.8 vCPU-hours."]}}